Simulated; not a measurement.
{"formula": "Cu2AlSe2S", "space_group": "Cc", "property": "Bader charges", "method": {"name": "r²SCAN, with Bader's analysis of the density", "program": "our DFT code", "known_error": "In our tests on over 100 crystals, our DFT code's and VASP's mean charges of an element differed by 0.01 e in the median, and by about 0.3 e at most, in perchlorates, where our DFT code's match a calculation with all the electrons."}, "notes": ["A Bader charge is not an oxidation state: in a salt it's usually smaller, and in an alloy it also counts how the atoms share the space.", "Our own script averages the atoms' charges, and gives any maximum of the density on a bond between two like atoms of a non-metal or metalloid to those atoms.", "Electrons between the atoms, as in an electride, count as an atom's unless the density has a maximum there."], "structure": {"cell": {"a": 6.69, "b": 11.607, "c": 6.598, "beta": 109.79}, "sites": [["Cu", "4a", 0, 0.0831, 0], ["Cu", "4a", 0.0132, 0.2593, 0.5], ["Al", "4a", 0.0074, 0.4198, 0.0037], ["Se", "4a", 0.129, 0.0853, 0.381], ["Se", "4a", 0.1337, 0.2503, 0.8818], ["S", "4a", 0.1319, 0.4217, 0.3748]], "relaxed_in": "r²SCAN", "starting_structure": "a calculated one from the Open Quantum Materials Database"}, "values": {"mean_charges_e": {"Cu": 0.51, "Al": 2.26, "Se": -0.95, "S": -1.38}, "mean_basin_volumes_Å3": {"Cu": 14.2, "Al": 6.0, "Se": 29.1, "S": 27.9}}, "ground_state": {"method": "r²SCAN", "program": "our DFT code", "energy_above_hull_meV_per_atom": 13, "magnetic_order": "none"}, "run_times": {"this_property": ["Our DFT code, r²SCAN single point with Bader charges (12 atoms, 420 k-points): 35 s on 16 vCPUs (AMD EPYC)."]}}